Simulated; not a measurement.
{"formula": "PbVF6", "space_group": "P-1", "property": "orbital make-up of the electronic states", "method": {"name": "r²SCAN+U (U = 1 eV on V), with Löwdin's projections of the states", "program": "our DFT code", "known_error": "In our tests on eleven compounds of Cr to Ni, VASP's U, which acts on other orbitals than our DFT code's, gave the d states 1 to 9 points more of the valence edge, in one made the lowest empty state another band's, and moved the d states' centre up by up to 0.4 eV and the anion's p down by up to 0.6 in the five where those were compared, while another choice of orbitals often changes a share by 10 to 60% of itself."}, "notes": ["Our DFT code projects the states on free atoms' orbitals, made orthogonal by Löwdin's method, and our own script averages over energy, so counts and shares are approximate.", "A shell's centre is the mean energy of the middle 80% of its filled states, over all its element's atoms, and its marks are the means around their 10% and 90% points. Its count includes its share of the bonds, so a formally empty shell has one too.", "What a shell has below the lowest energy that is counted, as in the 2s bands of N, O and F, is left out, so its count can be short.", "Energies are from the valence-band top, and states are counted down to −12 eV, or −17 for Pb 6s. A shell may have gaps between its marks, so its centre is a mean and needn't be a level. Weight in a distant band can pull a mark far out, and the centre too.", "The U lowers the filled states of the shell that it acts on and raises the empty ones, so these figures depend on its size.", "The shares of the highest filled and the lowest empty state are means over any states that are degenerate with them. Those within 0.3 eV can differ, since a flatter band nearby can outweigh that state.", "The rest of the states lies in shells that aren't named, such as most elements' outer s, or in no orbital, as between the atoms. Most metals' empty p shells aren't projected on, so their neighbours' counts and shares take in part of that weight.", "These states are calculated without spin–orbit coupling, which would split Pb 6p.", "The remaining notes are on the crystal's structure and ground state.", "In our tests on five chlorides and bromides, the gap in r²SCAN with a U was up to 1.5 eV too narrow. We have tested no fluoride, whose gap may be several eV too narrow.", "r²SCAN+U can choose the wrong magnetic order, or give one to a crystal that really has none.", "A U can give moments to a compound with one d electron that really has none, as it does the metal SrVO₃, and VO₂, whose ions really pair.", "With a U, an order of the d orbitals can distort a crystal far more than it really does."], "caution": "The crystal's structure or ground state is in some doubt; see the notes after the results.", "values": {"filled_shells": {"Pb 6s": {"electrons_per_atom": 1.9, "centre_eV": -5.6, "lower_mark_eV": -7.9, "upper_mark_eV": -2.0}, "Pb 6p": {"electrons_per_atom": 0.6, "centre_eV": -5.07, "lower_mark_eV": -6.1, "upper_mark_eV": -3.4}, "V 3d": {"electrons_per_atom": 2.7, "centre_eV": -4.26, "lower_mark_eV": -6.1, "upper_mark_eV": -0.2}, "F 2p": {"electrons_per_atom": 5.5, "centre_eV": -4.24, "lower_mark_eV": -5.9, "upper_mark_eV": -3.0}}, "shares_within_0.3_eV_of_the_valence_band_top_percent": {"V 3d": 68, "F 2p": 28, "Pb 6p": 1, "Pb 6s": 1, "the rest": 2}, "shares_within_0.3_eV_of_the_conduction_band_bottom_percent": {"V 3d": 79, "F 2p": 18, "Pb 6p": 1, "the rest": 2}, "shares_of_the_highest_filled_state_percent": {"V 3d": 61, "F 2p": 34, "Pb 6s": 3, "the rest": 2}, "shares_of_the_lowest_empty_state_percent": {"V 3d": 79, "F 2p": 14, "Pb 6p": 4, "the rest": 2}, "other_spins_edge_below_the_valence_band_top_eV": 1.72, "other_spins_edge_above_the_conduction_band_bottom_eV": 0.72, "top_and_bottom_have_opposite_spins": false}, "structure": {"cell": {"a": 4.86, "b": 5.485, "c": 5.556, "alpha": 94.6, "beta": 109.86, "gamma": 116.07}, "sites": [["Pb", "1a", 0, 0, 0], ["V", "1g", 0, 0.5, 0.5], ["F", "2i", 0.1331, 0.2832, 0.6901], ["F", "2i", 0.2025, 0.4756, 0.281], ["F", "2i", 0.3886, 0.8312, 0.7394]], "relaxed_in": "r²SCAN+U (U = 1 eV on V)", "starting_structure": "a calculated one, made by putting other elements into a structure from the Materials Project or the Crystallography Open Database and relaxing it with the learned potential PET-OMat"}, "ground_state": {"method": "r²SCAN+U", "program": "our DFT code", "energy_above_hull_meV_per_atom": 2, "magnetic_order": "ferromagnetic", "kind_of_order_is_decided_in_this_method": false}, "notes_on_the_results": {"notes": ["The remaining notes are on the crystal's structure and ground state.", "The crystal's relaxation moved far from the starting structure.", "The crystal's relaxation began in space group R-3 with 8 atoms in the primitive cell, and didn't keep that symmetry.", "The magnetic order is undecided, since the lowest states are too close to rank with confidence.", "The gap depends on the order: in r²SCAN+U and on the same k-points, another state, with opposed spins and no net moment, has a gap that is 0.22 eV wider.", "The electrons with a U may settle in several states, and this is the lowest that a search found in this cell."]}, "run_times": {"this_property": ["Our DFT code, r²SCAN+U single point with density of states (8 atoms, 210 k-points, 1,848-point k-mesh for the density of states, spin-polarised): 1.8 min on 16 vCPUs (Intel Xeon)."]}}